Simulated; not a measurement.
{"formula": "K2AgSb", "space_group": "Cmcm", "property": "orbital make-up of the electronic states", "method": {"name": "r²SCAN+rVV10, with Löwdin's projections of the states", "program": "our DFT code", "known_error": "In our tests on 61 crystals, our DFT code and VASP agreed within 0.05 eV on a centre and 1 point on a share nine times in ten, but another choice of orbitals often changes a share by 10 to 60% of itself, and typically moves a centre by 0.1 eV, or by 0.3 for an early metal's d and 0.7 for a metal's p."}, "notes": ["Our DFT code projects the states on free atoms' orbitals, made orthogonal by Löwdin's method, and our own script averages over energy, so counts and shares are approximate.", "A shell's centre is the mean energy of the middle 80% of its filled states, over all its element's atoms, and its marks are the means around their 10% and 90% points. Its count includes its share of the bonds, so a formally empty shell has one too.", "Energies are from the valence-band top, and states are counted down to −12 eV, or −17 for K 3p, Sb 5s and Sb 5p. A shell may have gaps between its marks, so its centre is a mean and needn't be a level. Weight in a distant band can pull a mark far out, and the centre too.", "The shares of the highest filled and the lowest empty state are means over any states that are degenerate with them. Those within 0.3 eV can differ, since a flatter band nearby can outweigh that state.", "These states are calculated without spin–orbit coupling, which would split Sb 5p.", "The remaining notes are on the crystal's structure and ground state.", "The gap in r²SCAN+rVV10 is typically 20 to 30% too narrow, by our tests."], "caution": "Some of these results are doubtful; see the notes after them.", "values": {"filled_shells": {"K 3p": {"electrons_per_atom": 6.0, "centre_eV": -14.55, "lower_mark_eV": -14.7, "upper_mark_eV": -14.4}, "Ag 4d": {"electrons_per_atom": 9.9, "centre_eV": -3.93, "lower_mark_eV": -4.4, "upper_mark_eV": -3.4}, "Sb 5s": {"electrons_per_atom": 1.7, "centre_eV": -8.19, "lower_mark_eV": -8.6, "upper_mark_eV": -5.4}, "Sb 5p": {"electrons_per_atom": 4.5, "centre_eV": -0.92, "lower_mark_eV": -3.1, "upper_mark_eV": -0.2}}, "shares_within_0.3_eV_of_the_valence_band_top_percent": {"Sb 5p": 85, "Ag 4d": 6, "the rest": 10}, "shares_within_0.3_eV_of_the_conduction_band_bottom_percent": {"Sb 5p": 7, "the rest": 93}, "shares_of_the_highest_filled_state_percent": {"Sb 5p": 87, "Ag 4d": 6, "the rest": 7}, "shares_of_the_lowest_empty_state_percent": {"Sb 5p": 1, "the rest": 99}}, "structure": {"cell": {"a": 10.384, "b": 8.283, "c": 6.199}, "sites": [["K", "8g", 0.1719, 0.3526, 0.25], ["Ag", "4a", 0, 0, 0], ["Sb", "4c", 0, 0.7338, 0.25]], "relaxed_in": "r²SCAN+rVV10", "starting_structure": "a measured one from the Crystallography Open Database"}, "ground_state": {"method": "r²SCAN+rVV10", "program": "our DFT code", "energy_above_hull_meV_per_atom": 0, "magnetic_order": "none"}, "repeats": [{"of": "the analysis of the shells", "report": ["Our own script projected VASP's r²SCAN+rVV10 states of our DFT code's structure on free atoms' orbitals, made orthogonal by Löwdin's method, so counts and shares are approximate.", "Filled states per atom, of the shells that this analysis covers, with their centre, and in brackets their mean energies around the 10% and the 90% mark: K 3p, 6.0 electrons at −14.57 eV (−14.70 to −14.43); Ag 4d, 9.9 electrons at −3.93 eV (−4.39 to −3.37); Sb 5s, 1.7 electrons at −8.19 eV (−8.63 to −5.34); Sb 5p, 4.5 electrons at −0.92 eV (−3.15 to −0.23).", "Energies are from the valence-band top, and states are counted down to −12 eV, or −17 for K 3p, Sb 5s and Sb 5p. A shell may have gaps between its marks, and a little weight in a distant band can pull either one far out.", "The highest energy at which K 3p holds most of the states is −14.40 eV, and the next band begins 5.60 eV above that."]}, {"of": "the analysis of the band edges", "report": ["Our own script projected VASP's r²SCAN+rVV10 states of our DFT code's structure on free atoms' orbitals, made orthogonal by Löwdin's method, so counts and shares are approximate.", "States within 0.3 eV of the valence-band top: 84% Sb 5p, 6% Ag 4d and 10% in other orbitals. The highest filled state itself is 86% Sb 5p, 6% Ag 4d and 7% in other orbitals.", "States within 0.3 eV of the conduction-band bottom: 7% Sb 5p, 1% Sb 5s and 93% in other orbitals. The lowest empty state itself is 1% Sb 5p and 99% in other orbitals.", "The analysis covers only Ag 4d, Sb 5s and Sb 5p, so any other shell, such as the s of K and Ag, counts among the other orbitals, however large its part."]}], "notes_on_the_results": {"notes": ["The highest energy at which K 3p holds most of the states is −14.38 eV, and the next band begins 5.60 eV above that.", "The rest of the states lies in shells that aren't named, such as most elements' outer s, or in no orbital, as between the atoms. At the conduction-band bottom it is so large that the named shells are a poor description. Most metals' empty p shells aren't projected on, so their neighbours' counts and shares take in part of that weight.", "The remaining notes are on the crystal's structure and ground state.", "The crystal's relaxation began in space group C222_1 with 8 atoms in the primitive cell, and ended within 0.03 Å of the higher symmetry of space group Cmcm."]}, "run_times": {"this_property": ["Our DFT code, r²SCAN+rVV10 single point with density of states (8 atoms, 4×4×4 k-mesh, 9×9×9 k-mesh for the density of states): 19 s on 16 vCPUs (AMD EPYC)."]}}